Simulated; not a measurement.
{"formula": "Y3BiO7", "space_group": "Cmcm", "property": "quasiparticle band gap", "method": {"name": "G₀W₀ from r²SCAN, without phonons or spin–orbit coupling, but for the values that name the coupling", "program": "dft", "known_error": "In our tests on nine simple compounds of Tl, Pb or Bi, G₀W₀ from r²SCAN was 0.3 eV too wide on average with spin–orbit coupling."}, "notes": ["For the gap with spin–orbit coupling, each band edge is moved as the coupling moves it in r²SCAN.", "Excitons absorb light below this gap: by some tens of meV in a covalent semiconductor, by up to several tenths of an eV in an oxide, and by 1 to 4 eV where molecular ions or separate groups, such as NO₂⁻ or VO₄³⁻, hold them.", "The DFT code gives the quasiparticle levels, and our own scripts extrapolate them in plane waves and k-points and interpolate them onto a denser mesh of k-points.", "Coordinates of k are in the reciprocal axes of the conventional cell."], "caution": "Some of these results are doubtful; see the notes after them.", "structure": {"cell": {"a": 7.518, "b": 10.638, "c": 7.605}, "sites": [["Y", "4a", 0, 0, 0], ["Y", "8g", 0.2339, 0.2644, 0.25], ["Bi", "4b", 0, 0.5, 0], ["O", "4c", 0, 0.1372, 0.25], ["O", "4c", 0, 0.4169, 0.25], ["O", "4c", 0, 0.8689, 0.25], ["O", "16h", 0.2073, 0.3736, 0.53]], "relaxed_in": "r²SCAN", "starting_structure": "a calculated one from the Alexandria database"}, "values": {"band_gap_eV": 3.34, "gap_type": "indirect", "valence_top_at": "zone-boundary point k = (0, 1, 0)", "conduction_bottom_at": "Γ", "least_direct_gap_eV": 3.55, "least_direct_gap_at": "Γ", "numerical_error_eV": 0.06, "quasiparticle_weight_at_valence_top": 0.75, "quasiparticle_weight_at_conduction_bottom": 0.8, "gap_between_the_same_states_in_r²SCAN_eV": 1.91, "gap_between_the_same_states_with_bare_exchange_eV": 10.5, "band_gap_with_spin_orbit_eV": 3.38, "least_direct_gap_with_spin_orbit_eV": 3.59}, "ground_state": {"method": "r²SCAN", "program": "dft", "energy_above_hull_meV_per_atom": 11, "band_gap_eV": 1.92, "band_gap_with_spin_orbit_eV": 1.95, "magnetic_order": "none"}, "notes_on_the_results": {"notes": ["Those differ slightly, which adds to the error of any difference between the runs, and can by itself fail a check.", "On 27 k-points, with the screening and the empty bands cut off at 100 eV, G₀W₀'s gap is an unconverged 3.25 eV. Extrapolating the mesh, from 8 and 27 points, changes that by 0.00 eV. Extrapolating the basis, by runs with harder PAW files and cutoffs of up to 260 eV on a coarser mesh, and by a remainder that is fitted to higher cutoffs in small cells, changes it by +0.09 eV. The numerical error is about ±0.06 eV, mostly from the basis.", "The remaining notes are on the crystal's structure and ground state.", "The crystal lies 11 meV per atom above another structure of this formula, one built by analogy with a form of Tb₃SbO₇, in space group P-1."]}, "run_times": {"this_property": ["G₀W₀@r²SCAN quasiparticle energies with their ground state, 2 runs (22 atoms, 781 bands, 100 eV screening cutoff): 26 s (2 k-points) and 73 s (8 k-points) on 4 vCPUs (Intel Xeon).", "G₀W₀@r²SCAN quasiparticle energies with their ground state (22 atoms, 3×3×3 k-mesh, 781 bands, 100 eV screening cutoff): 20 s on 16 vCPUs (Intel Xeon).", "G₀W₀@r²SCAN quasiparticle energies with their ground state, 2 runs (22 atoms, 2 k-points): 5.1 min (841 bands, 105 eV screening cutoff) and 46 min (1,562 bands, 165 eV screening cutoff) on 4 vCPUs (Intel Xeon).", "G₀W₀@r²SCAN quasiparticle energies with their ground state (22 atoms, 2 k-points, 2,993 bands, 260 eV screening cutoff): 12 min on 16 vCPUs (Intel Xeon).", "r²SCAN single point with band energies (22 atoms, 36 k-points, bands at 8 k-points): 24 s on 4 vCPUs (Intel Xeon).", "r²SCAN+SOC single point with band energies (22 atoms, 36 k-points, with a search for the band edges over many further k-points): 56 s on 16 vCPUs (Intel Xeon).", "Together these used 7.0 vCPU-hours."]}}